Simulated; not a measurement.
{"formula": "Ca2Pd4GaSi3", "space_group": "P-4m2", "property": "electric field gradients and quadrupole couplings", "method": {"name": "r²SCAN", "program": "our DFT code", "known_error": "In our tests on 74 crystals, 83 quadrupole couplings of various elements lay typically 10% from the measured ones, and within 25% four times in five, though small ones can be far off."}, "notes": ["The gradients are for atoms at rest. Vzz is the tensor's principal value of largest size. A coupling is the size of eQVzz/h, for the isotope's tabulated quadrupole moment Q (Stone, IAEA, INDC(NDS)-0833, 2021). A site's number counts its element's sites in the structure's order."], "caution": "Some of these results are doubtful; see the notes after them.", "structure": {"cell": {"a": 4.198, "c": 10.068}, "sites": [["Ca", "2g", 0, 0.5, 0.2508], ["Pd", "1a", 0, 0, 0], ["Pd", "1b", 0.5, 0.5, 0], ["Pd", "2g", 0, 0.5, 0.6362], ["Ga", "1c", 0.5, 0.5, 0.5], ["Si", "1d", 0, 0, 0.5], ["Si", "2g", 0, 0.5, 0.8743]], "relaxed_in": "r²SCAN", "starting_structure": "a calculated one from the Alexandria database"}, "values": {"sites": {"Ca": {"Vzz_1e21_V_per_m2": 1.03, "asymmetry": 0.17, "isotope": "43Ca", "quadrupole_coupling_size_MHz": 1.01, "highest_NQR_line_MHz": 0.216}, "Pd1": {"Vzz_1e21_V_per_m2": 3.75, "asymmetry": 0.0, "isotope": "105Pd", "quadrupole_coupling_size_MHz": 59.8, "highest_NQR_line_MHz": 17.9}, "Pd2": {"Vzz_1e21_V_per_m2": 4.23, "asymmetry": 0.0, "isotope": "105Pd", "quadrupole_coupling_size_MHz": 67.5, "highest_NQR_line_MHz": 20.2}, "Pd3": {"Vzz_1e21_V_per_m2": 4.42, "asymmetry": 0.15, "isotope": "105Pd", "quadrupole_coupling_size_MHz": 70.6, "highest_NQR_line_MHz": 21.1}, "Ga": {"Vzz_1e21_V_per_m2": -3.63, "asymmetry": 0.0, "Vzz_axis": "along c", "isotope": "69Ga", "quadrupole_coupling_size_MHz": 15.0, "highest_NQR_line_MHz": 7.5}, "Si1": {"Vzz_1e21_V_per_m2": -2.5, "asymmetry": 0.0}, "Si2": {"Vzz_1e21_V_per_m2": -0.76, "asymmetry": 0.37}}}, "ground_state": {"method": "r²SCAN", "program": "our DFT code", "energy_above_hull_meV_per_atom": 30, "magnetic_order": "none"}, "notes_on_the_results": {"notes": ["By Löwdin's projections, Ga's p orbital along the axis of Vzz holds 0.87 electrons, and the two across it 0.71 each on average. These counts move charge from anions to cations, so they compare only between sites with like neighbours, and to about 0.03 electron. In our tests an imbalance of under 0.2 electron followed the gradient poorly.", "The gradient at Pd1, Pd2 and Pd3 is what is left of large parts that cancel. In our repeats of gradients over 0.3 × 10²¹ V/m² that passed our other checks, our DFT code's and VASP's sizes differed by over a quarter at 3 of 36 sites of Pd and 12 of 55 of Pt.", "At Ca, Pd1, Pd2, Pd3, Si1 and Si2, a coarser mesh of k-points may change the gradient by up to a quarter, or by 0.04 × 10²¹ V/m² where it is small."]}, "run_times": {"this_property": ["Our DFT code, r²SCAN single point with electric field gradients (10 atoms, 2,250 k-points): 26 s on 16 vCPUs (AMD EPYC).", "Our DFT code, r²SCAN single point with electric field gradients (10 atoms, 1,024 k-points): 39 s on 4 vCPUs (AMD EPYC).", "Our DFT code, r²SCAN single point (10 atoms, 486 k-points): 39 s on 4 vCPUs (AMD EPYC).", "Together these used 12 vCPU-minutes."]}}